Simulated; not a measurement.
{"step": "Mo(CH2CHCHCH2)3* → Mo(CH2CHCHCH2)2* + CH2CHCHCH2*", "covered_by": "NH*, 16 in the cell, or 9.1 a nm²", "face": "Mo(110)", "about": "Part of a network of reactions for the thermal atomic layer deposition of Mo on itself. The slab was cut from the crystal at rev-vdW-DF2's lattice (a = 3.149 Å), and is 6.7 Å thick, with its lowest 50% of atoms held. In rev-vdW-DF2's tests of this slab with Cl, CO and an adatom, a finer k-mesh than the energies' moved an energy of adsorption by up to 0.03 eV (1.5%), a wider cell (where the site was the same) by 0.02 eV (0.8%), and more held layers by 0.02 eV (0.9%), where the percentages are of those energies' mean size. ", "method": "Plane-wave PAW DFT in our DFT code. rev-vdW-DF2 made the structures and vibrations, from starts that learned potentials proposed, and r²SCAN+rVV10, optB88-vdW and RPBE are single points on those structures. optB88-vdW is close kin to rev-vdW-DF2, so their agreement shows little. RPBE has no dispersion, so it binds large fragments too weakly, to the slab and to each other. A star marks what is adsorbed. Energies are electronic, with no zero-point energy unless they say so. PET-MAD ran with D3 dispersion. The slab is Mo100, with its lowest 50 atoms held, in a cell of 1.75 nm² by 27.5 Å, with a dipole correction. Its k-mesh is 2×2 shifted for structures and 3×3 for energies, which are extrapolated from a Gaussian smearing of 0.2 eV. Each energy had a search for lower electronic states. rev-vdW-DF2's also tested for a magnet, and the other methods have spin only where it found one. In a bond or a structure the slab's atoms are marked (s) and the layer's (l), and z is from the slab's highest atom under the layer alone. Atoms count as bonded within 1.22 times the sum of their covalent radii plus 0.1 Å, and hollows of different stacking aren't told apart. Wavenumbers are with the slab held still, so by the reduced mass the stretch of a bond to one of its atoms is too low, by up to about half where that atom is much the lighter. The layer is held still too, so the stretch of a heavy atom's bond to one of its light atoms can be several times too low. The layer's copies are spectators, and whatever the equation names is added to them. Every structure has that same count, which stay whole on the slab but are arranged anew, and its energy is taken against the layer alone, as its own search arranged it, which needn't be the lowest way. What is added can squeeze the spectators into the rest of a small cell, which can cost more than on a wide face at this coverage. Only a metal atom that is added, bare or in a complex, may bond to spectators, and not if one of its ligands is their like. Any other bond to one counts as another species, and so as another step. Whether such a layer would form, or last at a process's temperature, isn't tested here. Each reactant and product is at its lowest found, in a cell of its own with the whole layer. But Mo(CH2CHCHCH2)3* was sought by landing the free molecule, so a lower form may lie behind a barrier. A path may pass through such a form, and the values still count from the given one.", "the_layer_alone_in_rev-vdW-DF2": {"copies_by_their_bonds": {"N to 3 Mo": 11, "N to 4 Mo": 5}}, "search": "The learned potential PET-MAD began 32 scans, tried tops in 80 further arrangements of the spectators, and refined the lowest. Another search began from a low pose of Mo(CH2CHCHCH2)3* that DFT had relaxed. DFT tried only the lowest few paths, and a lower one may exist. Moves between sites, of the spectators too, are taken to be faster than the step.", "known_errors": ["Against 15 barriers of small molecules on Ru, Rh, Ir and NiAl, derived from measurements (three are those of functionals that match molecular beams, one of them RPBE), the mean absolute error was 0.41 eV (46% of the mean size) in rev-vdW-DF2, 0.50 (55%) in r²SCAN+rVV10, 0.35 (39%) in optB88-vdW and 0.16 (18%) in RPBE. On average rev-vdW-DF2 put the 7 from the gas 0.56 eV (77%) too low, the 5 splittings on the surface 0.29 eV (31%) too low and the 3 recombinations 0.28 eV (22%) too high. In rev-vdW-DF2, 29 differences between them of over 0.2 eV (0.87 on average) were 58% off, and 86% had the right sign. So rev-vdW-DF2 missed our pass mark (0.2 eV and 25%, with differences under 50% off and 85% right in sign). RPBE met it. Trends between faces are barely tested. No measured case had a halogen, a precursor or a large ligand, or was on Mo or a silicide.", "In all 26 whole reactions that were checked against tabulated enthalpies (of metal halides, carbonyls and RuO₄), all four methods put the way from the gaseous precursor to the film too far uphill, by a mean 1.6 to 1.9 eV a molecule (47% to 57% of the mean size). Their spread doesn't show this error, and how it's shared among the steps is unknown.", "That check is of clean faces. Among spectators only two values were checked, water's binding among O on Ru and CO's barrier to burning among O on Rh (with 0.44 of a layer, against the measured 0.5), and the mean absolute error was 0.18 eV (20% of the mean size) in rev-vdW-DF2, 0.33 (37%) in r²SCAN+rVV10, 0.18 (21%) in optB88-vdW and 0.27 (30%) in RPBE. These are too few for a pass.", "A lower arrangement may exist. A fragment that is no step's reactant has seldom had such a start.", "Of 161 random states and tops on covered faces, a search twice as long from another seed found one lower by over 0.1 eV for 29 (18%), by 1.12 eV at most, and only a higher one for 25. It found one for 1 of the 2 that had none.", "In 14 random cases with no spin in the narrower cells, VASP's r²SCAN+rVV10 gave the saddles' heights over their two ends within 0.008 eV of this program's on average (1.0% of their mean size), and 0.04 eV at worst."], "outcome": "The top is a saddle that was converged on DFT's forces, with a negative curvature along its mode. DFT relaxations from its two sides gave the structures before and after it. Those could stop at 0.05 eV/Å, so either may be a shelf and no true minimum. It's the highest point of a path of several stages, not all of which DFT followed.", "top_above_the_reactants_eV": {"covered": {"rev-vdW-DF2": 1.4, "r²SCAN+rVV10": 1.35, "optB88-vdW": 1.34, "RPBE": 1.07, "range": "0.33 eV, 26% of their mean size (0.06 eV without RPBE)"}, "clean": {"rev-vdW-DF2": 0.88, "r²SCAN+rVV10": 0.94, "optB88-vdW": 0.84, "RPBE": 0.78}}, "top_above_the_free_molecule_eV": {"covered": {"r²SCAN+rVV10": -0.43, "optB88-vdW": -0.06, "RPBE": 1.73, "signs": "differ, but only by RPBE's"}, "clean": {"rev-vdW-DF2": -6.06, "r²SCAN+rVV10": -6.78, "optB88-vdW": -5.54, "RPBE": -2.87}}, "rise_of_the_top_from_the_clean_face_eV": {"rev-vdW-DF2": 6.0, "r²SCAN+rVV10": 6.35, "optB88-vdW": 5.47, "RPBE": 4.6, "range": "1.75 eV, 31% of their mean size (0.88 eV without RPBE)", "signs": "agree"}, "rates": {"about": "By transition-state theory, at kT/h over the highest in free energy of the top and the two sides, with no tunnelling, diffusion or count of equivalent paths. Where two fragments meet, a constant is per site, and is to be multiplied by both coverages. The adsorbate's atoms vibrate harmonically on a rigid slab, with imaginary modes and those under 50 cm⁻¹ raised to that, which understates the entropy of what is loosely bound. They leave out the layer's own vibrations and the entropy of its arrangements. The products apart have no energy here, so no rise to them is counted.", "°C": [200, 300, 400], "forward": {"rev-vdW-DF2_zero_point_change_to_the_top_eV": -0.11, "rev-vdW-DF2_prefactor_over_the_top_at_300_°C_per_s": "1.3e+14", "log10_rate_constant_per_s": {"rev-vdW-DF2": [0.3, 2.8, 4.5], "r²SCAN+rVV10": [0.8, 3.2, 4.9], "optB88-vdW": [0.9, 3.3, 5.0], "RPBE": [3.8, 5.7, 7.0], "range": [3.5, 2.9, 2.5], "range_without_RPBE": [0.6, 0.5, 0.5]}}, "from_the_gas": {"about": "Of an ideal gas that is trapped at every collision, and then either leaves or takes this step, on 15 sites a nm². It assumes a free way to where the path begins, which may be a ready hole in the layer, so the real chance may be orders of magnitude lower.", "collisions_per_site_and_s_at_10_Pa": [5000.0, 4600.0, 4200.0], "log10_chance_per_collision_if_the_way_in_is_free": {"rev-vdW-DF2": [-1.1, -1.4, -1.5], "r²SCAN+rVV10": [0.0, 0.0, 0.0], "optB88-vdW": [-1.0, -1.3, -1.5], "RPBE": [-20.1, -17.0, -14.9], "range": [20.1, 17.0, 14.9], "range_without_RPBE": [1.1, 1.4, 1.5]}}}, "in_rev-vdW-DF2": {"apart": {"Mo(CH2CHCHCH2)3*": "C to 2 Mo (×2); C to 1 Mo; C to 3 Mo"}, "along_the_path": {"before": {"eV_against_the_top_on_the_structures_mesh": -1.06, "parting_Mo1–C12_Å": 2.44, "bonded": "C to 2 Mo (×3); H to 1 Mo; C to 1 Mo"}, "top": {"eV_against_the_top_on_the_structures_mesh": 0.0, "parting_Mo1–C12_Å": 3.53, "bonded": "C to 2 Mo (×3); C to 1 Mo"}, "after": {"eV_against_the_top_on_the_structures_mesh": -0.1, "parting_Mo1–C12_Å": 3.98, "bonded": "C to 2 Mo (×3); C to 1 Mo"}}, "at_the_top": {"bonds_to_the_slab_Å": {"C12–Mo(s)": [2.35, 2.45], "C15–Mo(s)": [2.5, 2.59], "C17–Mo(s)": [2.24], "C19–Mo(s)": [2.31, 2.61]}, "own_bonds_Å": {"Mo1–C2": 2.17, "Mo1–C5": 2.22, "C2–C5": 1.45, "Mo1–C7": 2.17, "C5–C7": 1.43, "Mo1–C9": 2.14, "C7–C9": 1.46, "C12–C15": 1.46, "C15–C17": 1.43, "C17–C19": 1.46, "Mo1–C22": 2.22, "Mo1–C25": 2.16, "C22–C25": 1.45, "Mo1–C27": 2.24, "C25–C27": 1.43, "Mo1–C29": 2.37, "C27–C29": 1.42}, "bader_charge_e": -1.13, "bader_charges_e": {"Mo1": 1.25, "C2": -0.26, "C5": -0.17, "C7": -0.15, "C9": -0.24, "C12": -0.34, "C15": -0.18, "C17": -0.17, "C19": -0.35, "C22": -0.24, "C25": -0.24, "C27": -0.13, "C29": -0.18}, "work_function_eV": {"the_layer_alone": 3.08, "with_it": 3.34}, "wavenumbers_cm-1": "171i 26 30 41 51 68 83 104 121 133 149 192 216 241 261 281 307 339 352 379 387 393 425 461 474 486 492 511 517 550 600 607 632 639 662 679 699 739 776 783 813 831 851 855 864 872 883 898 914 929 935 946 989 1007 1025 1039 1129 1131 1133 1174 1191 1192 1214 1280 1321 1341 1358 1370 1385 1398 1402 1406 1407 1421 1462 2771 2793 2833 2936 2958 2960 2960 2963 2985 3014 3024 3040 3042 3046 3060 3071 3091 3096", "to_the_nearest_spectators_Å": ["H24–H(l) 1.99", "H20–N(l) 2.43", "H14–N(l) 2.43"], "structure_Å": "Mo1 0.00 0.00 4.96; C2 1.08 -1.86 5.23; H3 1.66 -2.36 4.45; H4 0.35 -2.53 5.70; C5 1.76 -0.85 6.01; H6 2.79 -0.57 5.75; C7 1.04 0.04 6.86; H8 1.56 0.93 7.22; C9 -0.41 -0.06 7.05; H10 -0.88 -1.02 7.31; H11 -0.86 0.77 7.59; C12 1.50 -0.77 1.85; H13 1.30 0.10 2.50; H14 2.54 -1.11 2.03; C15 0.56 -1.89 1.96; H16 -0.45 -1.67 2.32; C17 0.93 -3.27 2.04; H18 0.19 -3.95 2.46; C19 2.27 -3.76 1.79; H20 2.44 -4.79 2.16; H21 3.11 -3.11 2.12; C22 0.35 1.98 4.03; H23 0.25 2.73 4.83; H24 1.19 2.18 3.34; C25 -0.82 1.34 3.48; H26 -0.70 0.81 2.50; C27 -1.93 0.93 4.28; H28 -2.30 1.56 5.09; C29 -2.23 -0.46 4.29; H30 -2.96 -0.84 5.00; H31 -2.10 -1.05 3.37; Mo(s) 0.30 -0.57 -0.16; Mo(s) 2.98 -0.63 -0.09; Mo(s) 1.20 -3.20 -0.18; Mo(s) 3.92 -3.17 -0.14; H(l) 0.34 3.32 1.96; N(l) 3.63 -6.68 1.21; N(l) 4.32 0.32 1.19"}}, "notes": ["Mo(CH2CHCHCH2)3* is bound differently on the clean face (Mo to 4 Mo; C to 3 Mo (×5); H to 1 Mo (×6); C to 1 Mo (×5); C to 2 Mo), so the two faces' values are of unlike states.", "The two faces' tops are bound in unlike ways, so their difference includes a change of path.", "In RPBE the reactant lies above the free molecule at this structure, so barriers and rates from that state mean little there."], "doubts": ["The barrier to getting through the layer from the gas has no estimate here, and may be what limits this step.", "Some of these results are doubtful; see the notes after them."], "notes_on_the_results": {"doubts": ["In rev-vdW-DF2 1 of 5 starts of Mo(CH2CHCHCH2)3* didn't stay as they were. The lowest of those became MoH(CH2CHCHCH2)(CH2CHCCH2)(CH2CHCHCH)* + H*, 0.19 eV below the given state, which may be short-lived.", "In rev-vdW-DF2 1 of 7 starts of Mo(CH2CHCHCH2)3* on the clean face didn't stay as they were. The lowest of those became Mo(CH2CHCHCH2)2(CH2CHCHCH)* + H*, 3.44 eV above the given state, which may be short-lived."]}, "run_times": ["a search for a fragment's layers with the learned potential PET-MAD (158 atoms): 1,638 s on 16 vCPUs (AMD EPYC).", "anneals by molecular dynamics, and relaxations with a learned potential, and not DFT (132 atoms): 91 s on one shared H100.", "relaxations with a learned potential, and not DFT (132 atoms): 2 s on one shared H100.", "rev-vdW-DF2 relaxation of a slab in our DFT code, 5 runs (132 atoms): 108 to 263 s each on 16 vCPUs (AMD EPYC).", "rev-vdW-DF2 single point on a slab in our DFT code, with a search for lower electronic states, 2 runs (132 atoms): 95 to 400 s each on 16 vCPUs (AMD EPYC).", "a search for a fragment's poses with the learned potential PET-MAD (131 atoms): 1,728 s on 16 vCPUs (Intel Xeon).", "a search for a step's saddles with the learned potential PET-MAD, 3 runs (131 to 163 atoms): 4,862 to 6,089 s each on 16 vCPUs (AMD EPYC, Intel Xeon).", "a search for a fragment's poses among spectators with the learned potential PET-MAD (163 atoms): 1,557 s on 16 vCPUs (AMD EPYC).", "rev-vdW-DF2 search for a saddle and its ends in our DFT code, with the learned potential PET-MAD choosing the steps, 3 runs (163 atoms): 9,556 to 26,648 s each on 16 vCPUs (AMD EPYC, Intel Xeon).", "a run of our DFT code that needed more memory, 2 runs (132 to 163 atoms): 400 to 524 s each on 16 vCPUs (AMD EPYC, Intel Xeon).", "rev-vdW-DF2 single point on a slab in our DFT code, with a search for lower electronic states, 2 runs (132 to 163 atoms): 411 to 460 s each on 32 vCPUs (AMD EPYC, Intel Xeon).", "r²SCAN+rVV10 single point on a slab in our DFT code, with a search for lower electronic states, 2 runs (132 to 163 atoms): 360 to 609 s each on 16 vCPUs (AMD EPYC).", "optB88-vdW single point on a slab in our DFT code, with a search for lower electronic states, 2 runs (132 to 163 atoms): 156 to 213 s each on 16 vCPUs (AMD EPYC).", "RPBE single point on a slab in our DFT code, with a search for lower electronic states, 2 runs (132 to 163 atoms): 140 to 350 s each on 16 vCPUs (AMD EPYC, Intel Xeon).", "rev-vdW-DF2 relaxation of a held top in our DFT code, with the learned potential PET-MAD choosing the steps, 2 runs (163 atoms): 399 to 1,196 s each on 16 vCPUs (Intel Xeon).", "rev-vdW-DF2 force constants of an adsorbate by finite differences in our DFT code, 6 runs (163 atoms): 939 to 3,011 s each on 16 vCPUs (AMD EPYC, Intel Xeon)."]}